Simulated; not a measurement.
{"formula": "Tl3YPu2S6", "space_group": "C2/m", "property": "effective masses", "method": {"name": "r²SCAN+rVV10 without spin–orbit coupling or phonons, as the bare bands' conductivity masses, averaged over each edge's carriers at 300 K", "program": "The DFT code and BoltzTraP2 26.3.1"}, "notes": ["A carrier's mass is the harmonic mean over directions.", "The distance to the next band is the least at one k-point, among the states within 0.1 eV of the edge.", "The moments are held in their order, which a real crystal may have lost at 300 K. Another order, even of nearly the same energy, can halve or double a heavy mass.", "Values are capped at 50 mₑ. A heavier mass is only rough, and the interpolation's noise can make it far too light.", "The magnetic cell is 4 times as large as the crystal's primitive cell. That folds the bands, so the next band can be the same one, brought from another wavevector.", "In reality an actinide's 5f bands are much changed by spin–orbit coupling and by correlation, which are left out, so the figures for any edge that is made of them are only a rough guide.", "The remaining notes are on the crystal's structure and ground state.", "A partly filled 5f shell has several states in r²SCAN, and a calculation can end in one that is up to 0.1 eV per atom above the lowest, with another gap and another ranking of the magnetic orders.", "r²SCAN puts the filled 5f levels of plutonium too high and the empty ones too low, so the real gap may be much wider than r²SCAN's.", "With spin–orbit coupling a gap in r²SCAN+rVV10 is usually too narrow, so it needn't be nearer the real one than the gap without.", "r²SCAN+rVV10 can choose the wrong magnetic order, or give one to a crystal that really has none."], "caution": "Some of these results are doubtful; see the notes after them.", "structure": {"cell": {"a": 7.055, "b": 12.207, "c": 7.758, "beta": 107.59}, "sites": [["Tl", "2a", 0, 0, 0], ["Tl", "4g", 0, 0.3325, 0], ["Y", "2d", 0, 0.5, 0.5], ["Pu", "4h", 0, 0.1666, 0.5], ["S", "4i", 0.239, 0, 0.702], ["S", "8j", 0.2313, 0.3358, 0.7009]], "relaxed_in": "r²SCAN+rVV10", "starting_structure": "a calculated one from the Alexandria database"}, "values": {"electron_mass_mₑ": "over 50", "electron_masses_by_direction_mₑ": {"along b": 29, "at 8° from [10−1]": "over 50", "at 2° from [101]": "over 50"}, "electron_density_of_states_mass_mₑ": 17, "effective_density_of_conduction_states_at_300_K_per_cm3": 1.7e+21, "distance_to_the_next_conduction_band_of_its_spin_eV": 0.0, "hole_mass_mₑ": "over 50", "hole_masses_by_direction_mₑ": {"along b": "over 50", "at 8° from [10−1]": "over 50", "at 14° from [101]": "over 50"}, "hole_density_of_states_mass_mₑ": 21, "effective_density_of_valence_states_at_300_K_per_cm3": 2.4e+21, "distance_to_the_next_valence_band_of_its_spin_eV": 0.0}, "ground_state": {"method": "r²SCAN+rVV10", "program": "dft", "energy_above_hull_meV_per_atom": 0, "magnetic_order": "antiferromagnetic"}, "notes_on_the_results": {"notes": ["Electrons: 28.6 mₑ along b, 87 at 8° from [10−1] and 190 at 2° from [101], with a harmonic mean of 58. Their density-of-states mass, with all bands and valleys, is 16.6 mₑ. At the edge's own wavevector, the next band of its spin lies 0.03 eV higher. Among the states within 0.1 eV of the edge, that vertical distance falls to zero.", "Holes: 62 mₑ along b, 330 at 8° from [10−1] and 600 at 14° from [101], with a harmonic mean of 140. Their density-of-states mass, with all bands and valleys, is 21.0 mₑ. At the edge's own wavevector, the next band of its spin lies 0.01 eV lower. Among the states within 0.1 eV of the edge, that vertical distance falls to zero.", "The gap of these bands, 0.87 eV, is well under HSE06's, 2.51, so their edges may be other states than the real ones, or have other shapes.", "The remaining notes are on the crystal's structure and ground state.", "The ground state's moments on plutonium are the spins alone, without the orbital moments that spin–orbit coupling brings. The real moments on plutonium, and their order, may be quite different, or they may vanish.", "In its magnetic order, a distortion shifts atoms by up to 0.02 Å, which is averaged out in the structure that is given.", "The ground state's band edges weren't searched for again with spin–orbit coupling, so its gap with that may be too wide."], "on_the_method": {"known_error": "We have no test on magnets or on bands as narrow as its electrons' and holes', whose masses depend strongly on the functional, and whose real carriers often hop as small polarons."}}, "run_times": {"this_property": ["r²SCAN+rVV10 single point with band energies, 7 runs (48 atoms, 48 k-points, spin-polarised): from 13 min (bands at 1 k-point) to 35 min (bands at 112 k-points) on 32 vCPUs (Intel Xeon), summing to 2.6 h.", "BoltzTraP2, band interpolation and Boltzmann transport (48 atoms, 38 bands, 91 irreducible k-points): 4 s on 4 vCPUs (AMD EPYC).", "Together these used 83 vCPU-hours."]}}